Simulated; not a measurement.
{"formula": "Pd4Cu3Al", "space_group": "I4/mmm", "property": "Bader charges", "method": {"name": "r²SCAN, with Bader's analysis of the density", "program": "our DFT code", "known_error": "In our tests on over 100 crystals, our DFT code's and VASP's mean charges of an element differed by 0.01 e in the median, and by about 0.3 e at most, in perchlorates, where our DFT code's match a calculation with all the electrons."}, "notes": ["A Bader charge is not an oxidation state: in a salt it's usually smaller, and in an alloy it also counts how the atoms share the space.", "Our own script averages the atoms' charges, and gives any maximum of the density on a bond between two like atoms of a non-metal or metalloid to those atoms.", "Electrons between the atoms, as in an electride, count as an atom's unless the density has a maximum there."], "structure": {"cell": {"a": 4.232, "c": 11.912}, "sites": [["Pd", "8g", 0, 0.5, 0.1237], ["Cu", "2a", 0, 0, 0], ["Cu", "4e", 0, 0, 0.2484], ["Al", "2b", 0, 0, 0.5]], "relaxed_in": "r²SCAN", "starting_structure": "a calculated one from the Alexandria database"}, "values": {"mean_charges_e": {"Pd": -0.64, "Cu": 0.21, "Al": 1.92}, "mean_basin_volumes_Å3": {"Pd": 16.9, "Cu": 11.0, "Al": 6.0}}, "ground_state": {"method": "r²SCAN", "program": "our DFT code", "energy_above_hull_meV_per_atom": 0, "magnetic_order": "none"}, "run_times": {"this_property": ["Our DFT code, r²SCAN single point with Bader charges (8 atoms, 864 k-points): 25 s on 4 vCPUs (AMD EPYC)."]}}